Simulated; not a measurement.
{"formula": "Li2ScNpSe4", "space_group": "P2/m", "property": "magnetic ground state among collinear orders", "method": {"name": "r²SCAN", "program": "dft", "known_error": "On compounds of Ce, Yb and the actinides in our tests, it told rightly whether a magnet has a net moment or is an antiferromagnet in 29 of 41, and gave moments to 30 of 43 that have no magnetic order."}, "notes": ["The moments are spins alone, and a site's is that within a sphere whose radius is about 0.4 of its atom's shortest bond.", "The values with spin–orbit coupling rest on a further run, with no atom moved and the spins started along c. All the others leave it out. A small change in an actinide's spin doesn't show that the coupling matters little.", "A partly filled 5f shell has several states in r²SCAN, and a calculation can end in one that is up to 0.1 eV per atom above the lowest, with another gap and another ranking of the magnetic orders.", "The moments on neptunium are the spins alone, without the orbital moment, which opposes the spin and is usually as large or larger. The real moments on neptunium, and their order, may be quite different, or they may vanish.", "r²SCAN puts the filled 5f levels of neptunium too high and the empty ones too low, so the real gap may be much wider than r²SCAN's.", "With spin–orbit coupling a gap in r²SCAN is usually too narrow, so it needn't be nearer the real one than the gap without."], "caution": "Some of these results are doubtful; see the notes after them.", "values": {"magnetic_order": "ferromagnetic", "kind_of_order_is_decided_in_this_method": false, "net_moment_μB_per_formula_unit": 4.0, "magnetisation_T": 0.26, "site_moments_μB": {"Sc": 0.04, "Np": 3.68}, "with_spin_orbit": {"sizes_of_spin_moments_μB": {"Np": 3.51}, "net_spin_moment_μB_per_formula_unit": 3.88}, "without_it_on_the_same_k_points": {"sizes_of_spin_moments_μB": {"Np": 3.68}, "net_spin_moment_μB_per_formula_unit": 4.0}, "list_of_orders": [{"order": "parallel spins", "energy_meV_per_magnetic_atom": 0}, {"order": "spins opposed in none of the Np–Np pairs at 4.02 Å, all at 6.87 Å and none at 6.98 Å", "energy_meV_per_magnetic_atom": 0.2}, {"order": "spins opposed in none of the Np–Np pairs at 4.02 Å, none at 6.87 Å and all at 6.98 Å", "energy_meV_per_magnetic_atom": 0.9}, {"order": "spins opposed in none of the Np–Np pairs at 4.02 Å, all at 6.87 Å and all at 6.98 Å", "energy_meV_per_magnetic_atom": 1.4}, {"order": "spins opposed in all of the Np–Np pairs at 4.02 Å, all at 6.87 Å and none at 6.98 Å", "energy_meV_per_magnetic_atom": 5.6}]}, "structure": {"cell": {"a": 6.868, "b": 4.02, "c": 6.979, "beta": 109.71}, "sites": [["Li", "1a", 0, 0, 0], ["Li", "1f", 0, 0.5, 0.5], ["Sc", "1e", 0.5, 0.5, 0], ["Np", "1g", 0.5, 0, 0.5], ["Se", "2m", 0.2553, 0, 0.7672], ["Se", "2n", 0.2466, 0.5, 0.231]], "relaxed_in": "r²SCAN", "starting_structure": "a calculated one from the Alexandria database"}, "ground_state": {"method": "r²SCAN", "program": "dft", "energy_above_hull_meV_per_atom": 28}, "notes_on_the_results": {"notes": ["By their coarse meshes of k-points, the list's energies can be several meV off.", "The magnetic order is undecided, since the lowest states are too close to rank with confidence. One of them has opposed spins and no net moment, and the values are for another.", "This is the lowest state found from nine collinear starts. The list's distances and energies, per Np, are from rougher runs with fewer k-points, on the structure relaxed from parallel spins. With the full k-points, and relaxed only where that promised a gain, the best other state lies 0.1 meV per Np higher. The gap depends on the order: in r²SCAN and on the same k-points, another state, with opposed spins and no net moment, has a gap that is 0.15 eV wider. The list leaves out further states, from +3.8 up."]}}